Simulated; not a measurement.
{"molecule": "TiCp(OH)2", "what": "How (cyclopentadienyl)dihydroxotitanium ionises, takes up an electron and breaks into ions, in the gas", "formula": "C5H7O2Ti", "ligands": {"Cp": "cyclopentadienyl", "OH": "hydroxo"}, "about": "Each species is calculated as one molecule in vacuum, in its lowest form found. Molecules are chosen to fill series, and some have never been made.", "series": ["The ions of MCp(OH)2, in the gas", "The ions of Ti(OH)2X, in the gas", "The ions of TiCpX2, in the gas", "The ions of TiCp(OH)ₙ, in the gas", "Ions by the loss of Cp from MCp(OH)2, in the gas", "Ions by the loss of X from Ti(OH)2X, in the gas", "Ions by the loss of Cp from TiCpX2, in the gas", "Ions by the loss of Cp from TiCp(OH)ₙ, in the gas", "Ions by the loss of OH from MCp(OH)2, in the gas", "Ions by the loss of OH from Ti(OH)2X, in the gas", "Ions by the loss of X from TiCpX2, in the gas", "Ions by the loss of OH from TiCp(OH)ₙ, in the gas"], "method": {"program": "PySCF 2.15.1, with density fitting. Our own code converges most of its orbitals, by direct minimisation, moves the atoms, and does some of its sums in a faster order.", "structures": "Relaxed in ωB97X-D3(BJ) and def2-TZVP (def2-SVP on C and H past 12 atoms), with core potentials beyond Kr, and with diffuse s and p functions for an anion. Differences of its forces gave the harmonic vibrations. Hirshfeld's charges and spins rest on spherical, spin-restricted Hartree–Fock atoms in their ground configurations, with fractional fillings.", "search": "A neutral's shapes, conformers and spins were searched with the learned potential OrbMol-v2, and then with DFT. Each ion was relaxed in its likely spins, first in def2-SVP, from the neutral's structure, from forms that the potential proposed and, with up to 8 atoms, from stretched and bent ones. It's the lowest form that any start reached, even if its bonds changed. Other isomers weren't searched for, and may lie lower.", "energies": "Differences of single points on those structures, with all electrons and scalar relativity (X2C), in x2c-TZVPPall with diffuse s, p and d functions (on H, x2c-TZVPall with a diffuse s). Each electronic state is the lowest found in ωB97X-D3(BJ), and the other methods start from it. Open shells are unrestricted, and so is a singlet where that was found to lower it. The main method is ωB97M-V, whose VV10 term is added after convergence, and B2GP-PLYP is a double hybrid. Each species has the spin that is lowest in ωB97M-V, unless all three other functionals put another lower. PBE0, and r²SCAN more so, tend to spread a hole or an extra electron too widely, which makes such ions too stable. An anion counts only if it holds its electron, in ωB97M-V and at its own structure, since the energy of one that doesn't depends on the basis.", "CCSD(T)": "On BHandHLYP's determinant of the same state, in x2c-QZVPPall with diffuse s to f functions (on H, x2c-TZVPPall with diffuse s and p). The empty orbitals are cut to the natural ones with fillings over about 10⁻⁴, and MP2 adds the rest. The valence is correlated, with the outer core of groups 1 to 12 and the filled d shell of groups 13 and 14. It isn't extrapolated to a complete basis.", "shared_terms": "Every method's value includes the same spin–orbit shift, from two-component X2C with Boettger's screening, in a split-valence basis, with 30% exact and 70% non-collinear Slater exchange, whose spin part is scaled where a transition metal's spin would otherwise change. In tests that scaling itself lowered a state by up to 0.14 eV (2% of an ionisation energy), and which states had it isn't recorded. The shift can also miss much of a degenerate level's lowering, which matters most in small radicals of heavy metals. Adiabatic values and thresholds are for 0 K, with the same unscaled zero-point energies. Vertical ones have none. An affinity is positive where the anion lies below the neutral.", "neutrals_whose_search_was_refined_in_PBE0-D3(BJ)_in_dft": ["TiCp(OH)2", "Ti(OH)2", "Cp", "OH"]}, "checks_against_measurements": ["On 24 measured vertical ionisation energies of transition metals' compounds (d⁰ and d¹⁰ halides and oxides, metallocenes and two carbonyls), ωB97M-V is off by a mean of 0.22 eV (2.3%), which passes the limit of 5% that was set beforehand, as do its trends. It had no case like this one, so this counts as unchecked.", "On 23 measured adiabatic ionisation energies of transition metals' compounds (small oxides, carbonyls, Cp compounds and three monofluorides), ωB97M-V is off by a mean of 0.22 eV (2.9%), which passes the limit of 5% that was set beforehand, as do its trends. It had no case like this one, so this counts as unchecked.", "On 36 measured adiabatic electron affinities of transition metals' compounds (mostly oxides and carbonyls, with only two halides), ωB97M-V is off by a mean of 0.20 eV (9.8%), which passes the limit of 12% that was set beforehand, as do its trends. It had no case like this one, so this counts as unchecked.", "On 14 measured vertical detachment energies (two thirds of them of metal halides' closed-shell anions), ωB97M-V is off by a mean of 0.13 eV (2.7%), but that is too few to judge. It gave no value for 1 more. Its mean signed error is -2.0%, and its largest is 0.22 eV. Its differences between related molecules are 17% off, and 5 of the 5 that are clearly not zero have the right sign. The other methods' mean errors are PBE0-D3(BJ) 11.1% on 14, r²SCAN-D4 15.0% on 14, B2GP-PLYP-D3(BJ) 5.4% on 14, CCSD(T) 1.2% on 14.", "On 16 measured thresholds of dissociative ionisation (of halomethanes, three hydrides and three carbonyls), ωB97M-V is off by a mean of 0.25 eV (2.1%), which passes the limit of 3% that was set beforehand, as do its trends. It had no case like this one, so this counts as unchecked.", "Vertical affinities and the other thresholds have no check of their own."], "check_of_the_search": "120 of these molecules, of up to 25 atoms, were drawn at random and calculated again from other starts, with twice the search. Of 63 main-group ones, 59 kept their ionisation energies and adiabatic affinity within 0.05 eV (about 0.5% of an ionisation energy), and in 1 a value changed by over 0.2 eV or only one search found the ion. Of 57 with a transition metal, 54 kept their ionisation energies and adiabatic affinity within 0.05 eV (about 0.5% of an ionisation energy), and in none a value changed by over 0.2 eV or only one search found the ion.", "check_in_a_second_code": "Psi4 1.11 repeated ωB97M-V's single points for 56 small molecules drawn at random, from its own first guess and with no search for the electronic state. Of 99 adiabatic ionisation energies and affinities, 88 agree within 0.02 eV (about 0.2% of an ionisation energy, or 1% of an affinity), and 9 differ by over 0.1 eV. In 8 of those Psi4's total energies are the higher, as they would be if it stopped in a higher state. The median difference is 0.3 meV. ", "doubts": ["Some of these results are doubtful; see the notes after them."], "ionisation": {"vertical_ionisation_energy": {"eV": {"ωB97M-V": 7.02, "PBE0-D3(BJ)": 6.9, "r²SCAN-D4": 6.68, "B2GP-PLYP-D3(BJ)": 6.69, "CCSD(T)": 6.81}, "agreement": "They agree on its sign, and span 0.34 eV (5% of ωB97M-V's).", "of_which_eV": {"spin–orbit": 0.0}}, "adiabatic_ionisation_energy": {"eV": {"ωB97M-V": 6.86, "PBE0-D3(BJ)": 6.74, "r²SCAN-D4": 6.58, "B2GP-PLYP-D3(BJ)": 6.58, "CCSD(T)": 6.67}, "agreement": "They agree on its sign, and span 0.28 eV (4% of ωB97M-V's).", "of_which_eV": {"zero-point": 0.03, "spin–orbit": 0.0}}, "the_ion's_relaxation_from_the_neutral's_structure_in_ωB97M-V_eV": -0.19, "the_orbital_that_is_emptied_in_ωB97M-V": {"percent_on": {"Ti 3d": 84, "Ti 4s": 8, "beyond the free atoms' filled and partly filled shells": 5}, "rms_radius_Å": 1.2, "without_that_electron_it_is_a": "singlet"}}, "attachment": {"adiabatic_electron_affinity": {"eV": {"ωB97M-V": 0.01, "PBE0-D3(BJ)": 0.0, "r²SCAN-D4": -0.01, "B2GP-PLYP-D3(BJ)": -0.1, "CCSD(T)": -0.09}, "agreement": "They leave its sign open, as one is within 0.05 eV of zero, and span 0.11 eV.", "of_which_eV": {"zero-point": 0.09, "spin–orbit": 0.0}}, "anion's_vertical_detachment_energy": {"eV": {"ωB97M-V": 0.62, "PBE0-D3(BJ)": 0.62, "r²SCAN-D4": 0.6, "B2GP-PLYP-D3(BJ)": 0.51, "CCSD(T)": 0.55}, "agreement": "They agree on its sign, and span 0.11 eV (18% of ωB97M-V's).", "of_which_eV": {"spin–orbit": 0.0}}, "the_extra_electron's_orbital_in_the_relaxed_anion_in_ωB97M-V": {"percent_on": {"Ti 3d": 82, "C 2p": 7, "beyond the free atoms' filled and partly filled shells": 5}, "rms_radius_Å": 1.3, "without_that_electron_it_is_a": "doublet"}, "notes": ["At the neutral's structure, TiCp(OH)2⁻ isn't bound in these calculations, so no vertical affinity is given."]}, "breaking": {"a_threshold_is": "The least energy that an electron has to bring, for two parts at rest in their lowest forms. An ion can appear later than that, since no barrier or rate of breaking is calculated, and attachment happens only at the molecule's resonances, which aren't calculated either. A negative threshold means that the step gives out energy. To break a bond into neutrals or an ion pair, an electron usually has to excite the molecule first, which can take several eV more than the energy given. Only the breaks that are listed were calculated, and another, such as one within a ligand or the loss of H2 or HX, may need less.", "breaks": [{"parts": [{"species": "Ti(OH)2", "name": "dihydroxotitanium", "spins": {"Ti(OH)2": "triplet"}, "notes": ["Its ions weren't calculated here."]}, {"species": "Cp", "name": "cyclopentadienyl radical", "spins": {"Cp": "doublet", "Cp⁺": "triplet", "Cp⁻": "singlet"}, "in_ωB97M-V_eV": {"adiabatic ionisation energy": 8.32, "adiabatic electron affinity": 1.78}}], "thresholds": [{"bond dissociation energy at 0 K": "TiCp(OH)2 → Ti(OH)2 + Cp", "eV": {"ωB97M-V": 4.0, "PBE0-D3(BJ)": 3.97, "r²SCAN-D4": 4.0, "B2GP-PLYP-D3(BJ)": 4.06, "CCSD(T)": 4.23}, "agreement": "They agree on its sign, and span 0.26 eV (7% of ωB97M-V's).", "of_which_eV": {"zero-point": -0.19, "spin–orbit": 0.0}}, {"dissociative ionisation": "e⁻ + TiCp(OH)2 → Ti(OH)2 + Cp⁺ + 2 e⁻", "eV": {"ωB97M-V": 12.32, "PBE0-D3(BJ)": 12.21, "r²SCAN-D4": 12.2, "B2GP-PLYP-D3(BJ)": 12.25, "CCSD(T)": 12.62}, "agreement": "They agree on its sign, and span 0.42 eV (3% of ωB97M-V's).", "of_which_eV": {"zero-point": -0.11, "spin–orbit": 0.0}, "dissociation_energy_of_TiCp(OH)2⁺_into_these_in_ωB97M-V_eV": 5.46}, {"dissociative attachment": "e⁻ + TiCp(OH)2 → Ti(OH)2 + Cp⁻", "eV": {"ωB97M-V": 2.22, "PBE0-D3(BJ)": 2.24, "r²SCAN-D4": 2.31, "B2GP-PLYP-D3(BJ)": 2.22, "CCSD(T)": 2.42}, "agreement": "They agree on its sign, and span 0.20 eV (9% of ωB97M-V's).", "of_which_eV": {"zero-point": -0.18, "spin–orbit": 0.0}, "dissociation_energy_of_TiCp(OH)2⁻_into_these_in_ωB97M-V_eV": 2.23}]}, {"parts": [{"species": "TiCp(OH)", "name": "(cyclopentadienyl)(hydroxo)titanium", "spins": {"TiCp(OH)": "triplet", "TiCp(OH)⁺": "doublet"}, "in_ωB97M-V_eV": {"adiabatic ionisation energy": 6.08}, "notes": ["The lowest form found of TiCp(OH)⁻ doesn't hold its electron in ωB97M-V."]}, {"species": "OH", "name": "hydroxyl radical", "spins": {"OH": "doublet", "OH⁺": "triplet", "OH⁻": "singlet"}, "in_ωB97M-V_eV": {"adiabatic ionisation energy": 12.98, "adiabatic electron affinity": 1.7}}], "thresholds": [{"bond dissociation energy at 0 K": "TiCp(OH)2 → TiCp(OH) + OH", "eV": {"ωB97M-V": 4.81, "PBE0-D3(BJ)": 4.74, "r²SCAN-D4": 4.9, "B2GP-PLYP-D3(BJ)": 4.86, "CCSD(T)": 4.99}, "agreement": "They agree on its sign, and span 0.25 eV (5% of ωB97M-V's).", "of_which_eV": {"zero-point": -0.15, "spin–orbit": 0.0}}, {"dissociative ionisation": "e⁻ + TiCp(OH)2 → TiCp(OH)⁺ + OH + 2 e⁻", "eV": {"ωB97M-V": 10.89, "PBE0-D3(BJ)": 10.8, "r²SCAN-D4": 11.0, "B2GP-PLYP-D3(BJ)": 10.92, "CCSD(T)": 11.11}, "agreement": "They agree on its sign, and span 0.31 eV (3% of ωB97M-V's).", "of_which_eV": {"zero-point": -0.14, "spin–orbit": 0.0}, "dissociation_energy_of_TiCp(OH)2⁺_into_these_in_ωB97M-V_eV": 4.03}, {"dissociative ionisation": "e⁻ + TiCp(OH)2 → TiCp(OH) + OH⁺ + 2 e⁻", "eV": {"ωB97M-V": 17.79, "PBE0-D3(BJ)": 17.69, "r²SCAN-D4": 17.89, "B2GP-PLYP-D3(BJ)": 17.79, "CCSD(T)": 17.92}, "agreement": "They agree on its sign, and span 0.23 eV (1% of ωB97M-V's).", "of_which_eV": {"zero-point": -0.19, "spin–orbit": 0.0}, "dissociation_energy_of_TiCp(OH)2⁺_into_these_in_ωB97M-V_eV": 10.93}, {"dissociative attachment": "e⁻ + TiCp(OH)2 → TiCp(OH) + OH⁻", "eV": {"ωB97M-V": 3.11, "PBE0-D3(BJ)": 3.16, "r²SCAN-D4": 3.29, "B2GP-PLYP-D3(BJ)": 3.13, "CCSD(T)": 3.21}, "agreement": "They agree on its sign, and span 0.18 eV (6% of ωB97M-V's).", "of_which_eV": {"zero-point": -0.15, "spin–orbit": 0.0}, "dissociation_energy_of_TiCp(OH)2⁻_into_these_in_ωB97M-V_eV": 3.12}, {"ion pair": "e⁻ + TiCp(OH)2 → TiCp(OH)⁺ + OH⁻ + e⁻", "eV": {"ωB97M-V": 9.18, "PBE0-D3(BJ)": 9.22, "r²SCAN-D4": 9.39, "B2GP-PLYP-D3(BJ)": 9.18, "CCSD(T)": 9.33}, "agreement": "They agree on its sign, and span 0.21 eV (2% of ωB97M-V's).", "of_which_eV": {"zero-point": -0.14, "spin–orbit": 0.0}}]}], "notes": ["Some or all of the channels that give an ion of Ti(OH)2 are missing here, and they may need much less than those given."]}, "structures": [{"species": "TiCp(OH)2", "spin": "doublet", "⟨S²⟩_in_ωB97M-V": 0.75, "in_ωB97X-D3(BJ)": {"parts": [{"part": "Ti", "count": 1, "Hirshfeld_charge_e": 0.46, "Hirshfeld_spin": 0.94}, {"part": "Cp", "count": 1, "distances_Å": {"Ti–C": [2.347, 2.35, 2.354, 2.372, 2.374]}, "Hirshfeld_charge_e": -0.02, "Hirshfeld_spin": 0.06}, {"part": "OH", "count": 2, "distances_Å": {"Ti–O": 1.824}, "Hirshfeld_charge_e": -0.22, "Hirshfeld_spin": 0.0}], "angles_degrees": {"Cp–Ti–O": [122, 124], "O–Ti–O": [114]}, "zero_point_energy_eV": 3.016, "atoms_Å": "Ti 0.000 0.000 0.000; C 0.985 1.937 -0.956; C -0.331 2.280 -0.566; C -1.237 1.495 -1.325; C -0.472 0.677 -2.197; C 0.902 0.939 -1.962; H 1.905 2.343 -0.534; H -0.602 2.994 0.212; H -2.325 1.522 -1.257; H -0.872 -0.052 -2.902; H 1.744 0.463 -2.466; O -0.468 -1.732 -0.328; H -0.772 -2.339 -1.003; O 0.519 0.315 1.723; H 0.831 1.016 2.296"}}, {"species": "TiCp(OH)2⁺", "spin": "singlet", "spins_relaxed": ["singlet", "triplet"], "starts_relaxed": {"by the learned potential": 34, "by DFT": 3}, "in_ωB97X-D3(BJ)": {"parts": [{"part": "Ti", "count": 1, "Hirshfeld_charge_e": 0.76}, {"part": "Cp", "count": 1, "distances_Å": {"Ti–C": [2.29, 2.291, 2.309, 2.311, 2.319]}, "Hirshfeld_charge_e": 0.38}, {"part": "OH", "count": 2, "distances_Å": {"Ti–O": 1.75}, "Hirshfeld_charge_e": -0.07}], "angles_degrees": {"Cp–Ti–O": [124], "O–Ti–O": [112]}, "zero_point_energy_eV": 3.045, "atoms_Å": "Ti 0.000 0.000 0.000; C 0.971 1.900 -0.888; C -0.354 2.220 -0.527; C -1.232 1.412 -1.317; C -0.444 0.622 -2.190; C 0.918 0.891 -1.900; H 1.878 2.322 -0.452; H -0.659 2.932 0.241; H -2.323 1.412 -1.264; H -0.815 -0.105 -2.912; H 1.780 0.415 -2.374; O -0.539 -1.643 -0.268; H -0.901 -2.379 -0.774; O 0.558 0.252 1.641; H 0.914 0.803 2.348"}}, {"species": "TiCp(OH)2⁻", "spin": "triplet", "⟨S²⟩_in_ωB97M-V": 2.0, "spins_relaxed": ["singlet", "triplet"], "electronic_energies_of_other_low_spins_over_this_one_eV": {"singlet": {"ωB97M-V": 0.1, "PBE0-D3(BJ)": 0.17, "r²SCAN-D4": 0.1, "B2GP-PLYP-D3(BJ)": 0.15, "note": "This is a mixture of spins (⟨S²⟩ is 0.45 in ωB97M-V), so the pure singlet's gap may differ much."}}, "starts_relaxed": {"by the learned potential": 60, "by DFT": 6}, "in_ωB97X-D3(BJ)": {"parts": [{"part": "Ti", "count": 1, "Hirshfeld_charge_e": 0.18, "Hirshfeld_spin": 1.68}, {"part": "Cp", "count": 1, "distances_Å": {"Ti–C": [2.376, 2.384, 2.401, 2.431, 2.446]}, "Hirshfeld_charge_e": -0.41, "Hirshfeld_spin": 0.23}, {"part": "OH", "count": 2, "distances_Å": {"Ti–O": 1.969}, "Hirshfeld_charge_e": -0.38, "Hirshfeld_spin": 0.04}], "angles_degrees": {"Cp–Ti–O": [126, 130], "O–Ti–O": [104]}, "zero_point_energy_eV": 2.929, "atoms_Å": "Ti 0.000 0.000 0.000; C -1.563 -1.059 -1.455; C -0.279 -1.155 -2.058; C 0.144 0.165 -2.391; C -0.892 1.060 -2.015; C -1.942 0.314 -1.429; H -2.149 -1.892 -1.061; H 0.293 -2.072 -2.208; H 1.088 0.439 -2.866; H -0.845 2.149 -2.077; H -2.869 0.720 -1.021; O 0.620 -1.432 1.200; H 0.372 -1.341 2.126; O 0.444 1.667 0.961; H 1.355 1.755 1.261"}}], "notes_on_the_results": {"doubts": ["The singlet of TiCp(OH)2⁻ lies too close to its triplet to be sure of its spin."]}, "run_times": ["ωB97X-D3(BJ) relaxations of a neutral species, with its vibrations, and its single points in four functionals and with spin–orbit coupling, and its ions at that structure, its Hartree–Fock orbitals and its dipole in small fields, in PySCF, 2 runs (13 to 15 atoms): 1,454 to 1,550 s each on 8 vCPUs (AMD EPYC).", "CCSD(T) in a quadruple-zeta basis, in PySCF, 5 runs (15 atoms): 1,042 to 11,386 s each on 32 vCPUs (AMD EPYC, Intel Xeon).", "search over the ions' shapes, conformers and spins, with the learned potential OrbMol-v2, 3 runs (10 to 15 atoms): 28 to 132 s each on 4 vCPUs (AMD EPYC, Intel Xeon).", "ωB97X-D3(BJ) relaxations of a cation, with its vibrations, and its single points in four functionals and with spin–orbit coupling, in PySCF, 2 runs (13 to 15 atoms): 682 to 839 s each on 8 vCPUs (AMD EPYC).", "ωB97X-D3(BJ) relaxations of an anion, with its vibrations, and its single points in four functionals and with spin–orbit coupling, in PySCF (15 atoms): 2,177 s on 8 vCPUs (AMD EPYC).", "ωB97X-D3(BJ) relaxations of a neutral species, with its vibrations, and its single points in four functionals and with spin–orbit coupling, in PySCF (5 atoms): 283 s on 4 vCPUs (AMD EPYC).", "CCSD(T) in a quadruple-zeta basis, in PySCF, 4 runs (5 to 10 atoms): 145 to 487 s each on 8 vCPUs (AMD EPYC, Intel Xeon).", "ωB97X-D3(BJ) relaxations of a neutral species, with its vibrations, and its single points in four functionals and with spin–orbit coupling, and its ions at that structure, its Hartree–Fock orbitals and its dipole in small fields, in PySCF, 2 runs (2 to 10 atoms): 21 to 519 s each on 4 vCPUs (AMD EPYC).", "ωB97X-D3(BJ) relaxations of a cation, with its vibrations, and its single points in four functionals and with spin–orbit coupling, in PySCF, 2 runs (2 to 10 atoms): 16 to 537 s each on 4 vCPUs (AMD EPYC).", "ωB97X-D3(BJ) relaxations of an anion, with its vibrations, and its single points in four functionals and with spin–orbit coupling, in PySCF, 2 runs (2 to 10 atoms): 16 to 441 s each on 4 vCPUs (AMD EPYC).", "search over shapes, conformers and spins, with the learned potential OrbMol-v2 (13 atoms): 47 s on 4 vCPUs (AMD EPYC).", "CCSD(T) in a quadruple-zeta basis, in PySCF, 3 runs (13 atoms): 2,160 to 4,434 s each on 16 vCPUs (AMD EPYC, Intel Xeon).", "ωB97X-D3(BJ) relaxations of an anion, in PySCF (13 atoms): 906 s on 8 vCPUs (Intel Xeon).", "CCSD(T) in a quadruple-zeta basis, in PySCF, 3 runs (2 atoms): 8 s each on 4 vCPUs (AMD EPYC)."]}